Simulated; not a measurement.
{"formula": "Cs2AuNbS4", "space_group": "Fddd", "property": "Mössbauer parameters", "of": {"nucleus": "197Au"}, "method": {"name": "r²SCAN+rVV10", "program": "dft", "known_error": "Those of linear gold(I) were 11 to 38% too small, and those of square-planar gold(III) up to 1.9 mm/s off, most of all where the measured one is near zero."}, "notes": ["Spin–orbit coupling is left out, which can move the gradients at and beside Au. In our tests it moved some heavy elements' by next to nothing, and Bi's in Bi₂Se₃ by over half.", "The remaining notes are on the crystal's structure and ground state.", "The gap in r²SCAN+rVV10 is typically 20 to 30% too narrow, by our tests."], "values": {"sites": {"Au": {"isomer_shift_mm_per_s": null, "quadrupole_splitting_mm_per_s": -1.51, "Vzz_1e21_V_per_m2": -14.2, "asymmetry": 0.17, "Vzz_axis": "along a"}}}, "structure": {"origin_choice": 2, "cell": {"a": 5.813, "b": 14.059, "c": 24.07}, "sites": [["Cs", "16g", 0.125, 0.125, 0.3011], ["Au", "8a", 0.125, 0.125, 0.125], ["Nb", "8b", 0.125, 0.125, 0.625], ["S", "32h", 0.0974, 0.2771, 0.8201]], "relaxed_in": "r²SCAN+rVV10", "starting_structure": "a calculated one from the Alexandria database"}, "ground_state": {"method": "r²SCAN+rVV10", "program": "dft", "energy_above_hull_meV_per_atom": 14, "magnetic_order": "none"}, "notes_on_the_results": {"notes": ["The parameters are for atoms at rest. Velocities are for the γ ray of 77.3 keV. The splitting has the sign of eQVzz, for the ground level's tabulated quadrupole moment Q of +547 mb (Stone, IAEA, INDC(NDS)-0833, 2021).", "At Au the isomer shift comes out as −1.05 mm/s.", "By Löwdin's projections in the DFT code, Au's d orbitals hold 9.64 electrons, and dxy + dx²−y² − (dxz + dyz)/2 − dz² is +0.06, with z along the axis of Vzz. These counts move charge from anions to cations, so they compare only between sites with like neighbours, and to about 0.03 electron. A positive imbalance makes Vzz more positive, but uneven p orbitals, which aren't counted, often outweigh it.", "The isomer shift is against a source in Pt, from the density at the nucleus by a straight line that is fitted to the measured shifts of 12 sites. It misses those by nearly a fifth of their range, so the shift isn't given as a value."]}, "run_times": {"this_property": ["r²SCAN+rVV10 single point with electric field gradients (16 atoms, 80 k-points): 94 s on 4 vCPUs (Intel Xeon).", "r²SCAN+rVV10 single point (16 atoms, 80 k-points): 26 s on 16 vCPUs (Intel Xeon).", "Together these used 13 vCPU-minutes."]}}